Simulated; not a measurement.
{"reaction": "TiCl4 + H2O → TiCl3(OH) + HCl", "what": "Exchange of Cl in titanium tetrachloride with H2O, in the gas", "ligands": {"OH": "hydroxo"}, "about": "Each species is calculated as one uncharged molecule in vacuum, in its lowest form found, whatever its form in a real solid, liquid or vapour. Molecules are chosen to fill series, and some have never been made.", "series": ["Exchange of Cl in MCl4 with H2O, in the gas", "Exchange of X in TiX4 with H2O, in the gas", "Exchange of Cl in TiCl4 with a co-reactant, in the gas"], "method": {"program": "The DFT code, in Gaussian basis sets, with all electrons and scalar relativity (X2C).", "structures": "Shapes, conformers and spins were searched with the learned potential OrbMol-v2. The lowest few of each spin were then relaxed in PBE0-D3(BJ), which also gave the harmonic vibrations. That used x2c-TZVPPall on C and H, and the energies' basis on other atoms.", "energies": "Single points on those structures, each with a search for lower electronic states, in x2c-TZVPPall (quadruple zeta from K on) with added diffuse functions, and with no counterpoise correction. Open shells are unrestricted, and so is a singlet where that lowers it. Each species has the spin that is lowest in ωB97M-V, which is the main method. ωB97M(2) is a double hybrid.", "CCSD(T)": "On restricted Hartree–Fock orbitals, in x2c-TZVPPall, plus MP2's change on going to x2c-QZVPPall with added diffuse functions. Hf to Hg instead have cc-pwCVTZ-PP and cc-pwCVQZ-PP, with core potentials. The valence is correlated, with any shells just under it, and the rest is frozen. It isn't extrapolated to a complete basis.", "thermal_terms": "An ideal gas at 1 bar, of rigid rotors with PBE0-D3(BJ)'s unscaled harmonic vibrations. The entropy of modes under about 100 cm⁻¹ is damped by Grimme's formula. Only one conformer counts, so entropies and free energies of floppy molecules are rough. All the methods share these terms, and the spin–orbit shift.", "charges_and_bond_orders": "Intrinsic charges and spin populations come from the DFT code's own form of intrinsic atomic orbitals, and bond orders are Wiberg–Mayer indices in similar orbitals.", "spin_orbit_coupling": "Only degenerate radicals' first-order lowering is counted, from their PBE0 orbitals, or for a free atom from the DFT code's built-in PBE atom."}, "check_against_measurements": "This reaction counts as unchecked, as the check had too few cases like it. On 30 measured exchange enthalpies (nearly all the mean, per ligand, of replacing all of a centre's halides, methyls or hydrides with HF or water), ωB97M-V is off by a mean of 5 kJ/mol (11%), and passes the marks that were set beforehand.", "check_of_the_search": "Of 139 random reactions that were searched again, with 2.5 times the effort and other random starts, 0 of 263 species and 2 of 32 saddles came out over 4 kJ/mol lower. The largest fall in a barrier was 41 kJ/mol (13%). The reaction enthalpies moved by a mean of 0.1 kJ/mol (0.04%). That leaves out 1 whose repeat hadn't ended.", "products_less_reactants": {"enthalpy_at_298_K_kJ_per_mol": {"ωB97M-V": 5.3, "PBE0-D3(BJ)": 13.2, "r²SCAN-D4": 11.7, "ωB97M(2)": 12.1, "CCSD(T)": 10.8}, "agreement": "The 5 values agree on its sign. They span 8 kJ/mol, or 150% of ωB97M-V's.", "its_parts_kJ_per_mol": {"ωB97M-V electronic energy": 14.6, "spin–orbit shift": 0.0, "PBE0-D3(BJ) zero-point energy": -10.3, "heating to 298 K": 1.0}, "PBE0-D3(BJ)_entropy_at_298_K_J_per_mol_K": 28, "ωB97M-V_Gibbs_energy_at_1_bar_kJ_per_mol": {"298 K": -3, "500 K": -9, "700 K": -15}, "D3(BJ)_dispersion's_part_of_PBE0's_value_kJ_per_mol": 2.7}, "barrier": {"path": "One step, in the reactant's spin, in which one molecule of the co-reactant binds to the centre, and passes a hydrogen to the leaving ligand's donor atom. No other mechanism was searched, and one may be faster. Any complex of the two reactants isn't calculated here. Where a Lewis acid meets a base such as NH3 or H2O, the barrier from their complex can be higher by 100 kJ/mol or more.", "search": "It's the lowest found in 16 tries with the learned potential OrbMol-v2, refined in PBE0-D3(BJ). It was followed downhill to both sides in PBE0-D3(BJ) too.", "check_against_measurements": "This kind of step is unchecked, as the check had no such case. A check on 9 measured activation energies (of β-hydride elimination from alkyls of B, Al and Ga, and of the decay of SiH4, Si2H6 and GeH4) missed its marks, as only 5 gave a saddle in PBE0. With ωB97M-V added for such saddles, 9 of the same cases give one, and ωB97M-V is off by a mean of 10 kJ/mol (6.3%), and most on Si2H6, whose saddle lies under its products. Its changes between like molecules are 83% off, and too few are clear for a verdict.", "from_the_separate_reactants_to_the_saddle_without_tunnelling": {"enthalpy_at_298_K_kJ_per_mol": {"ωB97M-V": 40.9, "PBE0-D3(BJ)": 36.2, "r²SCAN-D4": 30.3, "ωB97M(2)": 46.2, "CCSD(T)": 44.6}, "agreement": "The 5 values agree on its sign. They span 16 kJ/mol, or 39% of ωB97M-V's.", "its_parts_kJ_per_mol": {"ωB97M-V electronic energy": 53.0, "spin–orbit shift": 0.0, "PBE0-D3(BJ) zero-point energy": -8.0, "heating to 298 K": -4.1}, "PBE0-D3(BJ)_entropy_at_298_K_J_per_mol_K": -129, "ωB97M-V_Gibbs_energy_at_1_bar_kJ_per_mol": {"298 K": 79, "500 K": 106, "700 K": 133}, "D3(BJ)_dispersion's_part_of_PBE0's_value_kJ_per_mol": -7.9}, "saddle_in_PBE0-D3(BJ)": {"imaginary_wavenumber_cm⁻¹": 745, "breaking": [{"bond": "O–H", "length_Å": 1.296, "order": 0.32}, {"bond": "Ti–Cl", "length_Å": 2.699, "order": 0.28}], "forming": [{"bond": "Cl–H", "length_Å": 1.459, "order": 0.56}, {"bond": "Ti–O", "length_Å": 1.9, "order": 0.68}], "moving_hydrogen's_intrinsic_charge_e": 0.3, "centre's_intrinsic_charge_e": 1.28, "atoms_Å": "Ti 0.000 0.000 0.000; Cl 2.014 -0.847 0.009; Cl 0.375 1.979 -0.807; Cl -0.498 0.038 2.110; Cl -2.613 0.304 -0.603; O -0.692 -1.383 -1.105; H -1.856 -0.815 -1.156; H -0.240 -2.012 -1.669"}}, "rates": {"method": "Transition-state theory for this one path, with no tunnelling or recrossing, for a free precursor molecule in 100 Pa of the co-reactant. It's capped where the step or its reverse would outrun the collisions of hard spheres 5 Å across. Where the two bind by over about 90 kJ/mol, most of the precursor can be held as their complex, and reacts more slowly than this. It's the forward rate alone, in the high-pressure limit, so a small molecule at a reactor's pressure can be far slower, and a surface far faster. The rates aren't checked against measurements, and an error of 10 kJ/mol changes one 8-fold at 300 °C. The methods share their entropies, whose error can be tenfold too, and isn't in the spread.", "200 °C": {"log10_of_the_rate_per_s": {"ωB97M-V": -1.4, "PBE0-D3(BJ)": -0.8, "r²SCAN-D4": -0.2, "ωB97M(2)": -1.9, "CCSD(T)": -1.8}, "spread_across_methods_in_powers_of_ten": 1.8, "in_ωB97M-V": {"set_by": "the saddle", "ΔH_kJ_per_mol": 42, "log10_of_the_prefactor_of_exp(−ΔH/RT)_per_s": 3.2}}, "300 °C": {"log10_of_the_rate_per_s": {"ωB97M-V": -0.5, "PBE0-D3(BJ)": -0.1, "r²SCAN-D4": 0.5, "ωB97M(2)": -1.0, "CCSD(T)": -0.8}, "spread_across_methods_in_powers_of_ten": 1.5, "in_ωB97M-V": {"set_by": "the saddle", "ΔH_kJ_per_mol": 43, "log10_of_the_prefactor_of_exp(−ΔH/RT)_per_s": 3.4}}, "400 °C": {"log10_of_the_rate_per_s": {"ωB97M-V": 0.1, "PBE0-D3(BJ)": 0.5, "r²SCAN-D4": 0.9, "ωB97M(2)": -0.3, "CCSD(T)": -0.2}, "spread_across_methods_in_powers_of_ten": 1.2, "in_ωB97M-V": {"set_by": "the saddle", "ΔH_kJ_per_mol": 44, "log10_of_the_prefactor_of_exp(−ΔH/RT)_per_s": 3.5}}}, "species": [{"species": "TiCl4", "name": "titanium tetrachloride", "formula": "Cl4Ti", "spin": "singlet", "starts_relaxed": {"by the learned potential": 16, "by DFT, until clearly higher": 3}, "in_PBE0-D3(BJ)": {"bonds_to_the_centre": [{"ligand": "Cl", "count": 4, "distances_Å": {"Ti–Cl": 2.163}, "bond_order": 1.08, "relaxed_force_constant_N_per_m": 269, "ligand's_intrinsic_charge_e": -0.29}], "angles_degrees": {"Cl–Ti–Cl": [109]}, "centre's_charge_e": {"intrinsic": 1.18, "Bader": 2.06}, "dipole_moment_D": 0.0, "highest_filled_level_eV": -9.63, "orbital_gap_eV": 5.93, "zero_point_energy_kJ_per_mol": 15.2, "entropy_at_298_K_J_per_mol_K": 351, "strongest_harmonic_infrared_bands_[cm⁻¹,km/mol]": [[509, 438]], "atoms_Å": "Ti 0.000 0.000 0.000; Cl 1.561 -1.172 -0.932; Cl 0.659 2.050 0.199; Cl -0.437 -0.809 1.957; Cl -1.782 -0.070 -1.223"}}, {"species": "H2O", "name": "water", "formula": "H2O", "smiles": "O", "spin": "singlet"}, {"species": "TiCl3(OH)", "name": "trichloro(hydroxo)titanium", "formula": "HCl3OTi", "spin": "singlet", "starts_relaxed": {"by the learned potential": 24, "by DFT, until clearly higher": 3}, "in_PBE0-D3(BJ)": {"bonds_to_the_centre": [{"ligand": "Cl", "count": 3, "distances_Å": {"Ti–Cl": 2.18}, "bond_order": 1.02, "relaxed_force_constant_N_per_m": 249, "ligand's_intrinsic_charge_e": -0.34}, {"ligand": "OH", "count": 1, "distances_Å": {"Ti–O": 1.748}, "bond_order": 1.16, "relaxed_force_constant_N_per_m": 378, "ligand's_intrinsic_charge_e": -0.27}], "angles_degrees": {"Cl–Ti–Cl": [109, 110], "Cl–Ti–O": [109]}, "centre's_charge_e": {"intrinsic": 1.29, "Bader": 2.16}, "dipole_moment_D": 2.44, "highest_filled_level_eV": -9.28, "orbital_gap_eV": 6.05, "zero_point_energy_kJ_per_mol": 43.7, "entropy_at_298_K_J_per_mol_K": 380, "strongest_harmonic_infrared_bands_[cm⁻¹,km/mol]": [[296, 133], [495, 159], [509, 182], [825, 173], [3937, 343]], "atoms_Å": "Ti 0.000 0.000 0.000; Cl 0.351 -1.469 -1.571; Cl -0.034 2.014 -0.833; Cl -1.900 -0.457 0.965; O 1.283 -0.111 1.182; H 1.710 -0.722 1.782"}}, {"species": "HCl", "name": "hydrogen chloride", "formula": "HCl", "smiles": "Cl", "spin": "singlet"}], "run_times": ["search over shapes, conformers and spins, with the learned potential OrbMol-v2, 4 runs (2 to 6 atoms): 9 to 23 s each on 4 vCPUs (AMD EPYC).", "PBE0-D3(BJ) relaxations and vibrations, in the DFT code, 4 runs (2 to 6 atoms): 4 to 254 s each on 4 vCPUs (AMD EPYC).", "single points in four functionals, with PBE0's charges and bond orders, in the DFT code, 5 runs (2 to 8 atoms): 8 to 73 s each on 4 vCPUs (AMD EPYC).", "CCSD(T) in a triple-zeta basis, and MP2 in a quadruple-zeta one, in the DFT code, 2 runs (5 to 6 atoms): 25 to 34 s each on 8 vCPUs (AMD EPYC).", "CCSD(T) in a triple-zeta basis, and MP2 in a quadruple-zeta one, in the DFT code, 2 runs (2 to 3 atoms): 3 s each on 4 vCPUs (AMD EPYC).", "search for the saddle point, with the learned potential OrbMol-v2 (8 atoms): 78 s on 4 vCPUs (AMD EPYC).", "PBE0-D3(BJ) saddle search and vibrations, in the DFT code (8 atoms): 390 s on 4 vCPUs (AMD EPYC).", "CCSD(T) in a triple-zeta basis, and MP2 in a quadruple-zeta one, in the DFT code (8 atoms): 36 s on 16 vCPUs (AMD EPYC)."]}